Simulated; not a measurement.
{"formula": "Nb4ZnB", "space_group": "P4/mcc", "property": "optical response and colour of a metal", "method": {"name": "r²SCAN", "program": "dft", "known_error": "In our tests on 21 metals, its reflectance near 633 nm missed the measured one by 4 percentage points in the median, but by 19 to 28 in copper, TiN and AuAl₂, and in an earlier test by 38 in VN."}, "notes": ["The spectrum is that of independent particles, without local fields or spin–orbit coupling. The free electrons' damping isn't calculated, but taken as 0.1 eV. The transitions between bands are smeared by 0.1 eV, and their lifetimes, which would smooth peaks and dips, are left out.", "A reflectance is a flat surface's at normal incidence, and the colour is that of its mirror reflection in daylight. They and ε are means over polarisations. The film is free-standing and has that mean ε, and the sunlight is AM1.5G. The sphere is far smaller than the wavelength, and a value for a range is a mean over photon energy.", "The lowest plasmon is taken as the first energy at which ε₁ rises through zero with an ε₂ under 2, or under 5 if that zero is sharp. The strongest peak of energy loss can lie far higher. Over 8 eV ε₁ often grazes zero, so the plasmon can be many eV wide, and another zero could have counted. Its energy hasn't been tested against measurement."], "structure": {"cell": {"a": 6.026, "c": 5.042}, "sites": [["Nb", "8m", 0.1823, 0.3635, 0], ["Zn", "2a", 0, 0, 0.25], ["B", "2c", 0.5, 0.5, 0.25]], "relaxed_in": "r²SCAN", "starting_structure": "a calculated one from the Alexandria database"}, "values": {"unscreened_plasma_energy_of_free_electrons_eV": 3.4, "least_unscreened_plasma_energy_over_polarisations_eV": 3.12, "polarisation_of_plasmon_and_onset": "along c", "lowest_plasmon_eV": 19.52, "interband_onset_eV": null, "reflectance_percent": {"450 nm": 55, "550 nm": 58, "633 nm": 59, "650 nm": 59}, "permittivity_at_633_nm": {"ε1": 0.48, "ε2": 28}, "interband_ε2": {"0.5 eV": 63, "0.75 eV": 51, "1 eV": 49, "1.25 eV": 40, "1.5 eV": 37, "2 eV": 28, "3 eV": 16, "5 eV": 12}, "colour_CIELAB": {"L*": 81, "a*": 0, "b*": 3, "C*": 3}, "sunlight_absorbed_by_an_opaque_piece_percent": 39, "daylight_through_a_10_nm_film_percent": 17, "width_of_hyperbolic_range_eV": 0.0, "absorption_of_a_small_sphere_in_water_um2_per_um3": {"400 to 700 nm": 13, "700 to 1350 nm": 3.7}, "mean_interband_ε2_from_800_to_2500_nm": 46}, "ground_state": {"method": "r²SCAN", "program": "dft", "energy_above_hull_meV_per_atom": 51, "magnetic_order": "none"}, "notes_on_the_results": {"notes": ["The free electrons' plasma energy is 3.40 eV (3.1 across c and 3.9 along c). The plasmon is given for light polarised along c, where the crystal conducts best. That polarisation's ε₁ first rises through zero at 3.14 eV, but with an ε₂ of 12 that is too damped to count as a plasmon. The lowest zero that is sharp, or has little loss, is the plasmon at 19.52 eV.", "For light polarised along c, the ε₂ of the transitions between bands is already over 1 at 0.3 eV, the lowest energy that is looked at, so no onset is given. A clear window, in which it stays under 1 just above the plasmon, is looked for only where the plasmon lies under 5 eV.", "At 633 nm, by axis, ε is 3.4 + 31i across c and −5.5 + 22i along c.", "The absorption of a small sphere of it in water has no strong, clear peak between 0.5 and 5 eV, but rises to 45 μm² per μm³ by 5 eV. The sphere's plasmon needs ε₁ near −3.5 and a small ε₂.", "From 0.63 eV to 2.09 eV, ε₁ is negative for one polarisation and positive for another, and that is the widest of several such stretches. But to count as hyperbolic it has to be larger in size than ε₂ in both, and no such range is 0.05 eV wide. Within that stretch it comes nearest at 1.40 eV, where ε is 7.9 + 37i across c and −9.3 + 40i along c."]}, "run_times": {"this_property": ["r²SCAN single point with independent-particle optics (12 atoms, 300 k-points, 150-point k-mesh for the optics, 164 bands, k·p interpolation between the k-points): 82 s on 4 vCPUs (AMD EPYC)."]}}